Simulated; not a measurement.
{"material": "amorphous SiO₂/largely crystalline HfO₂ with an oxide layer of 50% Ga and 50% Li", "family": "dipole layers between amorphous silica and largely crystalline hafnia", "design": {"dopant": "Li", "codopant": "Ga", "share": 50}, "added_cations_1e14_per_cm2": {"Ga": 3.63, "Li": 3.63}, "method": "Learned potentials made this structure. NEP89 quenched the two films, and PET-MAD relaxed them, and then, with every mass set to 25 u, melted the middle of the stack at 5000 K, held it at 3200 K for 4.5 ps, cooled it to 1400 K in 9 ps and then to 100 K, and relaxed it. r²SCAN at 500 eV (PAW, Γ point, dipole correction) then relaxed it for up to 12 steps, towards 0.12 eV/Å. Atoms tagged 0 stayed where the potentials put them, and those tagged 2 moved as one body. The undoped stacks' and crystalline oxides' values were calculated beforehand in the DFT code, with the same PAW files. A threshold shift is the vacuum step of a blank, which is the same stack with a layer of HfO₂, less this stack's.", "check_against_measurements": "This method missed its check: for six elements, differences between mean shifts were 0.32 V off, where 0.25 was allowed and predicting no change gives 0.44. That supports a large change's direction, and not its size. The other quantities are unchecked. No measured shift was compared for Ga. No measured shift was compared for Li.", "limits": "There is no silicon channel, gate metal or fixed charge, and the layer was put at the interface by hand. The potentials have no explicit long-range electrostatics. PET-MAD's energies favour large dipoles more than r²SCAN's do, so it probably exaggerates differences between layers. The slab's free faces can set its gap. The melt's height is fixed by an assumed volume for each oxide, which the added thickness mostly repeats.", "note": "This is one small glass. Its step scatters from glass to glass by 0.6 to 1.2 V, depending on the layer, so only the mean of many is a prediction. A state's shares are as the DFT code divides it among the atoms, and another division would give other shares.", "zero_of_the_shifts": "The blank only adds HfO₂ to HfO₂, which should shift nothing, yet its vacuum step lies 0.26 ± 0.05 V from that of the stack with no layer, for an unknown cause. So the zero of these shifts is unsure by about that much, and those from the blank were mostly more negative than the measured ones.", "threshold_shift_of_all_cells_V": {"mean": -0.603, "standard_error": 0.082, "cells": 127, "mean_from_the_stack_with_no_layer": -0.336}, "r2SCAN": {"vacuum_step_hafnia_less_silica_eV": -0.608, "slab_gap_eV": 4.409, "highest_filled_state_shares": {"O": 0.95, "Si": 0.0, "Hf": 0.04, "Li": 0.0, "Ga": 0.0}, "lowest_empty_state_shares": {"O": 0.61, "Si": 0.09, "Hf": 0.2, "Li": 0.02, "Ga": 0.08}, "threshold_shift_V": -0.761, "largest_force_left_eV_per_angstrom": 0.069, "dopants": {"Ga": {"effective_coordination_number": 4.33, "oxygen_bond_angstrom": 1.895, "share_of_its_oxygens_on_Si": 0.2, "share_of_its_oxygens_on_Hf": 0.8}, "Li": {"effective_coordination_number": 3.39, "oxygen_bond_angstrom": 1.964, "share_of_its_oxygens_on_Si": 0.57, "share_of_its_oxygens_on_Hf": 0.64}}, "Si_O_Si_bridges": 42, "oxygens_on_one_Si": 12, "O_O_bonds": 0}, "structure_from_the_learned_potentials": {"cell_angstrom": [10.5, 10.5, 28.0], "elements": "O O Si O O O O Si Si O O Si O O O Si O O Si Si Si O O Si O O O Si O O Si Si O O O O O Si Si O O O Si Si O O Si O O Si O O O O O O O O O Si O Si Si O O O O Si Si O O Si Hf O O O Hf Hf O O O Hf O Hf O Hf Hf O O Hf Hf O O O O Hf O O O O Hf Hf O Hf Hf O O O O O O O O O Hf Hf Hf Hf O O O O O Hf O O Hf O O O O Hf O O O Hf Hf O O O Hf O O O Li O Ga Ga Li Ga O Ga Li O O Li O O O O", "tags": "1000101110101100011011011111001100111011010100010001010111100101000010001122121211112122222221222112121221121122111212221221111111121222112212211111111111111111", "positions_angstrom": [[9.661, 1.004, 14.49], [0.514, 7.755, 7.982], [7.578, 5.099, 6.021], [5.448, 2.96, 7.375], [0.181, 5.261, 11.911], [6.96, 9.418, 5.804], [3.64, 8.294, 12.224], [9.794, 4.813, 10.665], [2.807, 0.438, 9.497], [1.35, 4.02, 5.437], [10.142, 7.357, 13.491], [0.034, 3.964, 6.421], [1.458, 1.221, 9.936], [3.786, 0.253, 13.326], [3.249, 5.728, 5.667], [6.077, 6.374, 8.275], [7.47, 6.648, 5.447], [9.792, 6.116, 9.662], [0.917, 2.436, 10.838], [3.808, 7.034, 6.431], [7.53, 3.126, 11.469], [8.242, 4.499, 10.944], [5.039, 7.69, 5.602], [9.349, 1.301, 12.968], [0.473, 0.052, 18.252], [7.788, 9.81, 10.111], [0.172, 1.745, 12.106], [2.859, 4.76, 10.357], [6.71, 7.757, 7.708], [0.316, 5.029, 7.612], [7.875, 0.673, 9.255], [4.248, 9.814, 12.115], [4.504, 6.445, 7.805], [2.979, 3.756, 7.508], [8.348, 2.634, 12.825], [3.637, 10.379, 10.732], [2.151, 3.488, 11.091], [4.164, 3.02, 8.332], [3.334, 3.624, 15.723], [8.718, 2.684, 16.507], [4.05, 3.232, 5.184], [1.903, 5.765, 9.476], [5.555, 2.891, 5.769], [0.464, 5.998, 13.355], [9.461, 0.794, 8.615], [3.743, 1.508, 8.74], [9.966, 0.881, 7.085], [7.546, 1.97, 10.275], [0.534, 10.145, 6.773], [2.902, 4.169, 5.917], [2.411, 9.718, 8.512], [6.238, 6.29, 9.832], [6.595, 4.036, 5.257], [6.122, 3.709, 12.035], [0.008, 2.388, 6.809], [8.487, 0.056, 12.411], [7.741, 8.02, 12.002], [3.66, 5.692, 11.427], [5.878, 9.878, 11.999], [0.559, 6.25, 8.623], [9.084, 4.483, 5.855], [7.431, 9.563, 11.68], [1.488, 8.949, 7.427], [4.177, 4.038, 9.623], [8.576, 0.774, 6.275], [6.12, 1.372, 5.594], [6.996, 5.216, 7.556], [7.029, 0.372, 6.53], [3.468, 6.758, 12.672], [2.605, 8.134, 6.541], [6.599, 0.377, 8.154], [6.583, 7.89, 6.083], [8.75, 4.239, 15.154], [5.42, 9.04, 18.296], [6.564, 5.45, 22.808], [1.644, 0.202, 21.002], [4.904, 3.39, 18.818], [2.756, 8.949, 21.284], [2.213, 4.768, 15.902], [9.421, 3.7, 20.803], [5.439, 5.53, 18.876], [5.789, 4.785, 13.783], [8.472, 1.823, 19.089], [9.065, 3.666, 18.401], [4.121, 1.952, 22.772], [4.138, 0.563, 15.255], [0.169, 0.199, 22.389], [4.174, 0.203, 20.808], [9.37, 1.952, 22.763], [2.758, 1.952, 21.293], [8.005, 5.449, 21.28], [9.368, 5.455, 22.759], [6.565, 8.945, 22.808], [3.206, 1.973, 19.116], [1.312, 1.95, 22.816], [5.42, 0.196, 22.393], [4.172, 3.699, 20.809], [2.926, 8.921, 19.184], [4.697, 6.456, 13.692], [6.891, 3.697, 21.001], [4.234, 7.217, 18.54], [5.419, 7.197, 22.386], [2.797, 2.103, 15.767], [5.419, 3.698, 22.394], [8.007, 1.949, 21.286], [8.225, 5.457, 19.175], [2.846, 5.624, 19.102], [1.642, 3.7, 21.002], [5.378, 6.943, 16.7], [8.455, 9.016, 19.219], [9.419, 7.199, 20.797], [6.892, 0.198, 20.998], [4.21, 3.785, 14.375], [8.877, 5.228, 16.823], [6.471, 8.855, 16.512], [0.167, 3.7, 22.391], [9.096, 7.228, 18.674], [2.755, 5.452, 21.286], [1.311, 5.452, 22.81], [9.423, 0.204, 20.801], [2.8, 7.358, 17.05], [4.17, 7.197, 20.802], [6.564, 1.946, 22.812], [4.17, 0.145, 18.737], [6.843, 3.558, 18.023], [0.421, 7.259, 17.982], [1.505, 9.071, 17.373], [5.879, 1.248, 15.765], [7.705, 7.389, 17.28], [4.251, 3.852, 17.064], [4.892, 9.174, 15.378], [0.166, 7.199, 22.383], [0.468, 4.056, 18.183], [1.638, 7.2, 20.991], [4.122, 8.948, 22.758], [8.005, 8.948, 21.278], [6.724, 5.53, 17.294], [8.064, 10.477, 16.988], [6.889, 7.199, 20.991], [1.313, 8.946, 22.808], [1.603, 5.586, 17.577], [9.371, 8.95, 22.754], [4.12, 5.452, 22.764], [0.292, 9.193, 15.879], [7.821, 6.932, 10.435], [7.748, 5.696, 13.81], [8.346, 7.449, 13.656], [9.244, 0.162, 18.776], [5.456, 4.975, 10.698], [7.093, 1.749, 17.099], [10.466, 4.876, 14.415], [9.238, 10.021, 15.489], [1.842, 1.663, 17.538], [3.068, 10.405, 16.998], [2.052, 6.412, 13.364], [4.049, 7.423, 15.47], [6.645, 4.392, 15.543], [7.911, 8.785, 14.889], [5.677, 1.456, 18.452], [10.361, 3.411, 10.059]]}, "structure_after_r2SCAN": {"cell_angstrom": [10.5, 10.5, 28.0], "elements": "O O Si O O O O Si Si O O Si O O O Si O O Si Si Si O O Si O O O Si O O Si Si O O O O O Si Si O O O Si Si O O Si O O Si O O O O O O O O O Si O Si Si O O O O Si Si O O Si Hf O O O Hf Hf O O O Hf O Hf O Hf Hf O O Hf Hf O O O O Hf O O O O Hf Hf O Hf Hf O O O O O O O O O Hf Hf Hf Hf O O O O O Hf O O Hf O O O O Hf O O O Hf Hf O O O Hf O O O Li O Ga Ga Li Ga O Ga Li O O Li O O O O", "tags": "1000101110101100011011011111001100111011010100010001010111100101000010001122121211112122222221222112121221121122111212221221111111121222112212211111111111111111", "positions_angstrom": [[9.765, 0.85, 14.452], [0.514, 7.755, 7.982], [7.578, 5.099, 6.021], [5.448, 2.96, 7.375], [0.264, 5.199, 11.897], [6.96, 9.418, 5.804], [3.727, 8.204, 12.225], [9.855, 4.762, 10.667], [2.849, 0.408, 9.515], [1.35, 4.02, 5.437], [10.258, 7.255, 13.502], [0.034, 3.964, 6.421], [1.495, 1.172, 9.964], [3.935, 0.124, 13.348], [3.249, 5.728, 5.667], [6.077, 6.374, 8.275], [7.47, 6.648, 5.447], [9.807, 6.08, 9.676], [0.961, 2.408, 10.834], [3.808, 7.034, 6.431], [7.591, 3.055, 11.492], [8.311, 4.431, 10.976], [5.039, 7.69, 5.602], [9.415, 1.203, 12.954], [0.689, -0.208, 18.299], [7.84, 9.741, 10.062], [0.214, 1.728, 12.103], [2.88, 4.75, 10.339], [6.71, 7.757, 7.708], [0.316, 5.029, 7.612], [7.89, 0.634, 9.254], [4.335, 9.718, 12.096], [4.504, 6.445, 7.805], [2.979, 3.756, 7.508], [8.395, 2.536, 12.85], [3.688, 10.315, 10.732], [2.196, 3.461, 11.066], [4.164, 3.02, 8.332], [3.514, 3.406, 15.751], [8.923, 2.468, 16.517], [4.05, 3.232, 5.184], [1.914, 5.758, 9.465], [5.555, 2.891, 5.769], [0.566, 5.89, 13.365], [9.461, 0.794, 8.615], [3.743, 1.508, 8.74], [9.966, 0.881, 7.085], [7.58, 1.914, 10.292], [0.534, 10.145, 6.773], [2.902, 4.169, 5.917], [2.411, 9.718, 8.512], [6.254, 6.262, 9.828], [6.595, 4.036, 5.257], [6.184, 3.645, 12.037], [0.008, 2.388, 6.809], [8.553, -0.016, 12.353], [7.872, 7.932, 11.973], [3.699, 5.658, 11.403], [5.959, 9.754, 11.937], [0.559, 6.25, 8.623], [9.084, 4.483, 5.855], [7.517, 9.462, 11.636], [1.488, 8.949, 7.427], [4.206, 4.041, 9.606], [8.576, 0.774, 6.275], [6.12, 1.372, 5.594], [6.996, 5.216, 7.556], [7.029, 0.372, 6.53], [3.557, 6.673, 12.687], [2.605, 8.134, 6.541], [6.599, 0.377, 8.154], [6.583, 7.89, 6.083], [8.902, 4.025, 15.169], [5.628, 8.812, 18.301], [6.785, 5.202, 22.828], [1.866, -0.046, 21.022], [5.102, 3.158, 18.838], [2.977, 8.701, 21.304], [2.368, 4.524, 15.934], [9.643, 3.452, 20.824], [5.637, 5.306, 18.891], [5.924, 4.676, 13.81], [8.692, 1.583, 19.096], [9.256, 3.441, 18.42], [4.343, 1.704, 22.792], [4.339, 0.336, 15.282], [0.39, -0.049, 22.409], [4.396, -0.045, 20.828], [9.591, 1.704, 22.784], [2.98, 1.704, 21.313], [8.227, 5.201, 21.3], [9.59, 5.207, 22.78], [6.786, 8.697, 22.829], [3.414, 1.733, 19.128], [1.534, 1.702, 22.836], [5.642, -0.052, 22.413], [4.393, 3.451, 20.829], [3.142, 8.679, 19.2], [4.798, 6.323, 13.676], [7.112, 3.449, 21.021], [4.434, 6.989, 18.55], [5.64, 6.949, 22.407], [3.002, 1.879, 15.78], [5.641, 3.45, 22.414], [8.229, 1.701, 21.306], [8.42, 5.224, 19.188], [3.043, 5.385, 19.108], [1.863, 3.452, 21.023], [5.569, 6.713, 16.693], [8.663, 8.775, 19.233], [9.64, 6.951, 20.817], [7.113, -0.05, 21.019], [4.387, 3.635, 14.41], [9.043, 5.002, 16.828], [6.667, 8.638, 16.522], [0.388, 3.452, 22.412], [9.287, 6.989, 18.688], [2.977, 5.204, 21.306], [1.533, 5.204, 22.83], [9.645, -0.044, 20.822], [3.0, 7.134, 17.062], [4.391, 6.949, 20.822], [6.786, 1.698, 22.833], [4.379, -0.094, 18.764], [7.036, 3.329, 18.025], [0.594, 7.059, 17.962], [1.696, 8.852, 17.363], [6.085, 0.979, 15.817], [7.894, 7.171, 17.294], [4.452, 3.623, 17.078], [5.07, 8.946, 15.394], [0.388, 6.951, 22.404], [0.642, 3.89, 18.229], [1.86, 6.952, 21.012], [4.343, 8.7, 22.779], [8.227, 8.7, 21.298], [6.909, 5.306, 17.304], [8.279, 10.253, 17.014], [7.111, 6.951, 21.011], [1.535, 8.698, 22.829], [1.791, 5.386, 17.599], [9.592, 8.702, 22.774], [4.341, 5.204, 22.784], [0.503, 9.064, 15.859], [7.871, 6.823, 10.432], [7.862, 5.587, 13.836], [8.463, 7.324, 13.632], [9.457, -0.085, 18.811], [5.492, 4.933, 10.719], [7.308, 1.52, 17.138], [10.587, 4.743, 14.399], [9.424, 9.863, 15.488], [2.077, 1.42, 17.56], [3.275, 10.179, 17.021], [2.151, 6.31, 13.388], [4.222, 7.217, 15.502], [6.835, 4.177, 15.528], [8.077, 8.642, 14.887], [5.888, 1.226, 18.495], [10.415, 3.374, 10.026]]}, "run_times": ["melt and quench of 2 cells with the learned potential PET-MAD, 64 runs (160 atoms): 3,092 to 6,317 s each on 4 vCPUs (AMD EPYC, Intel Xeon).", "r²SCAN relaxation, 128 runs (160 atoms): 94 to 675 s each on 16 vCPUs (AMD EPYC, Intel Xeon).", "HSE06 single point, 4 runs (160 atoms): 408 to 799 s each on 16 vCPUs (AMD EPYC, Intel Xeon)."]}